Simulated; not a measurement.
{"series": "Trapped holes in amorphous In–Ga–Zn oxide (In:Ga:Zn = 1:3:2)", "what_changes": "the site", "about": "These values are gathered from the members' own records, and the series may have further members that aren't given here. A pair of members is compared in the methods that have both. The methods disagree on it if two put it in opposite orders, each by more than any stated margin, and it's otherwise too close to tell if one is within that margin. Signs are counted likewise. A percentage is null where the mean size is within the margin. Agreement between methods doesn't show that they're right.", "quantities": [{"quantity": "the level (+2/0) from the conduction edge, in eV", "methods_and_checks": ["Plane-wave PAW DFT in our DFT code, in periodic amorphous cells of about 72 metal atoms that a learned potential quenched and r²SCAN relaxed. r²SCAN found the structures, and the hybrids are single points there. DD-PBE0 has 1/ε∞ of exact exchange, and HISS is a double range-separated hybrid. Each site is an O that was chosen for having the largest share of its cell's highest filled level in r²SCAN. \"HSE06, relaxed\" is no single point, but has each structure converged again in HSE06. At each charge DFT relaxed starting structures about the site. Where a first round of those gave a form of the wanted sort, with an even number of electrons, a learned potential proposed more. The lowest form of that sort was taken, which needn't be the lowest in the cell. Where hops were searched, it then settled, step by step, into any lower minimum that it reaches with its charge kept, either over less than 0.2 eV or, if that minimum is no hop away, by a way no higher than its lowest hop. The film wasn't annealed about it. No atom comes or goes, and charge 0 is the perfect film. At +2 two O are bonded, as a peroxide. The first starts lay within about 3.5 Å of the chosen O, and were followed wherever they relaxed to. At +1 one hole is trapped, within 4.2 Å of the chosen O, and may lie on other atoms. A single hole counts as trapped if two atoms have at least 0.45 of its spin in r²SCAN, by Hirshfeld's moments. r²SCAN tends to spread a hole, and to distort the film too little about it. It may find none where a hybrid would, and the hybrids' single points may bind one too weakly. That, or a missed form, would make the correlation energy U too low. So a hole was also relaxed in HSE06 directly, with the metals pushed back from one O near the defect, and the spin set there. It began from r²SCAN's lowest minimum, or from the form with no hole, and r²SCAN's starts may include its result. In \"HSE06, relaxed\", levels and comparisons between sites take the lower of the two forms, unless that hole went over 4.2 Å away. Where it's over 0.1 eV the lower, those comparisons leave out the other methods' values that involve this charge, as a film's means always do. They leave out those values in every method where HSE06's hole didn't stay at the defect, and r²SCAN's lies over 0.2 eV above one that spread or went elsewhere. A formation energy has the Fermi level at the same method's conduction edge and has Kumagai and Oba's correction for a charge's images. A level (q/q′) is the Fermi level at which those charges' lowest forms tie. Unless they say otherwise, levels are counted from the same method's conduction edge in the perfect cell, with its atoms at rest, so a positive one is in the band. The valence edge is that cell's highest filled level, and a level under it means that the holes would rather be in the band. Two charges' forms may lie at different places, and what is calculated from both then includes the energy of that move. A site that has no such form, as one that traps nothing, has no value. At 30 sites of ten such defects in three compositions, r²SCAN's search was repeated with up to twice the starts and other random shakes. Of their 55 forms, 51 kept their energy within 0.05 eV. The other four differed by 0.3 to 0.5 eV (20 to 35% of r²SCAN's mean gap), two each way, so a search can miss a lower form. In cells four times as large, relaxed again in r²SCAN at the lower cutoff and with no new search, 55 formation energies moved by 0.13 eV, and 39 levels by 0.12 (root mean squares; both about 9% of that gap). Those of charged added O, of two holes and of two trapped electrons moved by up to 0.5. One lone hole spread further there. At the same structures, 16 r²SCAN levels differed in VASP by 0.04 eV, and 47 formation energies by 0.08 (root mean squares; 3 and 6% of that gap). From each method's conduction edge, 27 two-electron levels of added O, and of N, F or Cl in an O's place, lay on average 0.60 eV higher in r²SCAN than in the RPA with G₀W₀'s edge, and 0.42 higher in HSE06 (20 and 14% of G₀W₀'s gap). DD-PBE0's and HISS's differed from the RPA's by 2 and 4% of it (root mean squares). No energy or level of this defect in an amorphous film was compared with a measurement, so those and their trends with composition are unchecked. We found no sound measured energy of a peroxide of In, Ga or Zn. In crystals, the enthalpies of making Li₂O₂, SrO₂ and BaO₂ from their metals' oxides and O₂ were compared with measured ones, at 298 K and with r²SCAN's harmonic modes. HSE06's were too high by 0.29 eV for each added O (a root mean square; 49% of their size), which misses our bar of 0.2 eV, DD-PBE0's by 49%, HISS's by 41% and r²SCAN's by 27%. HSE06's changes between metals were off by 17% of the measured changes, within our bar of 50%. In crystalline β-Ga₂O₃ a spin resonance is put down to a hole that traps itself on one O, though that is disputed. r²SCAN's search found none there, which is a miss. HSE06's direct relaxation was added after that, and so doesn't count, but traps one, with its level 0.14 eV (3% of the gap) over the valence edge. HSE06's gap of amorphous InGaZnO₄ is 21% under measured ones, and DD-PBE0's and HISS's are 8 to 9% over."], "members": [{"member": "cell 1, site 90", "r²SCAN": -2.03, "HSE06": -2.31, "DD-PBE0": -2.83, "HISS": -2.86, "HSE06, relaxed": -2.34}, {"member": "cell 2, site 85", "r²SCAN": -2.05, "HSE06": -2.26, "DD-PBE0": -2.75, "HISS": -2.72, "HSE06, relaxed": -2.27}, {"member": "cell 3, site 122", "r²SCAN": -1.96, "HSE06": -2.2, "DD-PBE0": -2.71, "HISS": -2.72, "HSE06, relaxed": -2.22}, {"member": "cell 4, site 109", "r²SCAN": -1.92, "HSE06": -2.12, "DD-PBE0": -2.6, "HISS": -2.53, "HSE06, relaxed": -2.14}, {"member": "cell 5, site 111", "r²SCAN": -1.75, "HSE06": -1.99, "DD-PBE0": -2.5, "HISS": -2.5, "HSE06, relaxed": -2.0}, {"member": "cell 6, site 144", "r²SCAN": -1.81, "HSE06": -2.04, "DD-PBE0": -2.54, "HISS": -2.52, "HSE06, relaxed": -2.07}, {"member": "cell 7, site 90", "r²SCAN": -1.97, "HSE06": -2.25, "DD-PBE0": -2.75, "HISS": -2.74, "HSE06, relaxed": -2.27}, {"member": "cell 8, site 130", "r²SCAN": -1.64, "HSE06": -1.83, "DD-PBE0": -2.3, "HISS": -2.26, "HSE06, relaxed": -1.85}], "agreement": {"margin": 0.05, "all methods": {"on_each_member's_sign": {"agree": 8, "disagree": 0}, "on_each_pair's_order": {"agree": 19, "disagree": 0, "too_close_to_tell": 9}}, "HSE06 against r²SCAN": {"on_each_member's_sign": {"agree": 8, "disagree": 0}, "on_each_pair's_order": {"agree": 22, "disagree": 0, "too_close_to_tell": 6}, "mean_difference": -0.234, "mean_absolute_difference_as_percent_of_the_mean_size": 12.4, "mean_absolute_difference_in_changes_between_members_as_percent_of_their_mean_size": 23.6}, "DD-PBE0 against r²SCAN": {"on_each_member's_sign": {"agree": 8, "disagree": 0}, "on_each_pair's_order": {"agree": 21, "disagree": 0, "too_close_to_tell": 7}, "mean_difference": -0.731, "mean_absolute_difference_as_percent_of_the_mean_size": 38.7, "mean_absolute_difference_in_changes_between_members_as_percent_of_their_mean_size": 34.4}, "HISS against r²SCAN": {"on_each_member's_sign": {"agree": 8, "disagree": 0}, "on_each_pair's_order": {"agree": 19, "disagree": 0, "too_close_to_tell": 9}, "mean_difference": -0.715, "mean_absolute_difference_as_percent_of_the_mean_size": 37.8, "mean_absolute_difference_in_changes_between_members_as_percent_of_their_mean_size": 54.3}, "HSE06, relaxed against r²SCAN": {"on_each_member's_sign": {"agree": 8, "disagree": 0}, "on_each_pair's_order": {"agree": 22, "disagree": 0, "too_close_to_tell": 6}, "mean_difference": -0.254, "mean_absolute_difference_as_percent_of_the_mean_size": 13.4, "mean_absolute_difference_in_changes_between_members_as_percent_of_their_mean_size": 25.7}}}, {"quantity": "the level (+2/+1) from the conduction edge, in eV", "methods_and_checks": ["Plane-wave PAW DFT in our DFT code, in periodic amorphous cells of about 72 metal atoms that a learned potential quenched and r²SCAN relaxed. r²SCAN found the structures, and the hybrids are single points there. DD-PBE0 has 1/ε∞ of exact exchange, and HISS is a double range-separated hybrid. Each site is an O that was chosen for having the largest share of its cell's highest filled level in r²SCAN. \"HSE06, relaxed\" is no single point, but has each structure converged again in HSE06. At each charge DFT relaxed starting structures about the site. Where a first round of those gave a form of the wanted sort, with an even number of electrons, a learned potential proposed more. The lowest form of that sort was taken, which needn't be the lowest in the cell. Where hops were searched, it then settled, step by step, into any lower minimum that it reaches with its charge kept, either over less than 0.2 eV or, if that minimum is no hop away, by a way no higher than its lowest hop. The film wasn't annealed about it. No atom comes or goes, and charge 0 is the perfect film. At +2 two O are bonded, as a peroxide. The first starts lay within about 3.5 Å of the chosen O, and were followed wherever they relaxed to. At +1 one hole is trapped, within 4.2 Å of the chosen O, and may lie on other atoms. A single hole counts as trapped if two atoms have at least 0.45 of its spin in r²SCAN, by Hirshfeld's moments. r²SCAN tends to spread a hole, and to distort the film too little about it. It may find none where a hybrid would, and the hybrids' single points may bind one too weakly. That, or a missed form, would make the correlation energy U too low. So a hole was also relaxed in HSE06 directly, with the metals pushed back from one O near the defect, and the spin set there. It began from r²SCAN's lowest minimum, or from the form with no hole, and r²SCAN's starts may include its result. In \"HSE06, relaxed\", levels and comparisons between sites take the lower of the two forms, unless that hole went over 4.2 Å away. Where it's over 0.1 eV the lower, those comparisons leave out the other methods' values that involve this charge, as a film's means always do. They leave out those values in every method where HSE06's hole didn't stay at the defect, and r²SCAN's lies over 0.2 eV above one that spread or went elsewhere. A formation energy has the Fermi level at the same method's conduction edge and has Kumagai and Oba's correction for a charge's images. A level (q/q′) is the Fermi level at which those charges' lowest forms tie. Unless they say otherwise, levels are counted from the same method's conduction edge in the perfect cell, with its atoms at rest, so a positive one is in the band. The valence edge is that cell's highest filled level, and a level under it means that the holes would rather be in the band. Two charges' forms may lie at different places, and what is calculated from both then includes the energy of that move. A site that has no such form, as one that traps nothing, has no value. At 30 sites of ten such defects in three compositions, r²SCAN's search was repeated with up to twice the starts and other random shakes. Of their 55 forms, 51 kept their energy within 0.05 eV. The other four differed by 0.3 to 0.5 eV (20 to 35% of r²SCAN's mean gap), two each way, so a search can miss a lower form. In cells four times as large, relaxed again in r²SCAN at the lower cutoff and with no new search, 55 formation energies moved by 0.13 eV, and 39 levels by 0.12 (root mean squares; both about 9% of that gap). Those of charged added O, of two holes and of two trapped electrons moved by up to 0.5. One lone hole spread further there. At the same structures, 16 r²SCAN levels differed in VASP by 0.04 eV, and 47 formation energies by 0.08 (root mean squares; 3 and 6% of that gap). From each method's conduction edge, 27 two-electron levels of added O, and of N, F or Cl in an O's place, lay on average 0.60 eV higher in r²SCAN than in the RPA with G₀W₀'s edge, and 0.42 higher in HSE06 (20 and 14% of G₀W₀'s gap). DD-PBE0's and HISS's differed from the RPA's by 2 and 4% of it (root mean squares). No energy or level of this defect in an amorphous film was compared with a measurement, so those and their trends with composition are unchecked. We found no sound measured energy of a peroxide of In, Ga or Zn. In crystals, the enthalpies of making Li₂O₂, SrO₂ and BaO₂ from their metals' oxides and O₂ were compared with measured ones, at 298 K and with r²SCAN's harmonic modes. HSE06's were too high by 0.29 eV for each added O (a root mean square; 49% of their size), which misses our bar of 0.2 eV, DD-PBE0's by 49%, HISS's by 41% and r²SCAN's by 27%. HSE06's changes between metals were off by 17% of the measured changes, within our bar of 50%. In crystalline β-Ga₂O₃ a spin resonance is put down to a hole that traps itself on one O, though that is disputed. r²SCAN's search found none there, which is a miss. HSE06's direct relaxation was added after that, and so doesn't count, but traps one, with its level 0.14 eV (3% of the gap) over the valence edge. HSE06's gap of amorphous InGaZnO₄ is 21% under measured ones, and DD-PBE0's and HISS's are 8 to 9% over."], "members": [{"member": "cell 1, site 90", "r²SCAN": -2.27, "HSE06": -2.04, "DD-PBE0": -2.49, "HISS": -2.48, "HSE06, relaxed": -2.26}, {"member": "cell 2, site 85", "note": "Its charges' forms lie 4.5 Å apart.", "HSE06, relaxed": -1.96}, {"member": "cell 3, site 122", "r²SCAN": -2.01, "HSE06": -1.85, "DD-PBE0": -2.3, "HISS": -2.25, "HSE06, relaxed": -2.04}, {"member": "cell 4, site 109", "r²SCAN": -1.96, "HSE06": -1.71, "DD-PBE0": -2.14, "HISS": -2.02, "HSE06, relaxed": -1.89}, {"member": "cell 5, site 111", "note": "Its charges' forms lie 2.7 Å apart.", "HSE06, relaxed": -1.57}, {"member": "cell 6, site 144", "note": "Its charges' forms lie 3.0 Å apart.", "r²SCAN": -1.87, "HSE06": -1.84, "DD-PBE0": -2.33, "HISS": -2.27, "HSE06, relaxed": -1.88}, {"member": "cell 7, site 90", "HSE06, relaxed": -2.03}, {"member": "cell 8, site 130", "r²SCAN": -1.73, "HSE06": -1.8, "DD-PBE0": -2.32, "HISS": -2.34, "HSE06, relaxed": -1.83}], "agreement": {"margin": 0.05, "all methods": {"on_each_member's_sign": {"agree": 5, "disagree": 0}, "on_each_pair's_order": {"agree": 4, "disagree": 4, "too_close_to_tell": 2}}, "r²SCAN against HSE06, relaxed": {"on_each_member's_sign": {"agree": 5, "disagree": 0}, "on_each_pair's_order": {"agree": 7, "disagree": 0, "too_close_to_tell": 3}, "mean_difference": 0.012, "mean_absolute_difference_as_percent_of_the_mean_size": 2.2, "mean_absolute_difference_in_changes_between_members_as_percent_of_their_mean_size": 37.3}, "HSE06 against HSE06, relaxed": {"on_each_member's_sign": {"agree": 5, "disagree": 0}, "on_each_pair's_order": {"agree": 5, "disagree": 1, "too_close_to_tell": 4}, "mean_difference": 0.132, "mean_absolute_difference_as_percent_of_the_mean_size": 6.7, "mean_absolute_difference_in_changes_between_members_as_percent_of_their_mean_size": 52.0}, "DD-PBE0 against HSE06, relaxed": {"on_each_member's_sign": {"agree": 5, "disagree": 0}, "on_each_pair's_order": {"agree": 5, "disagree": 1, "too_close_to_tell": 4}, "mean_difference": -0.336, "mean_absolute_difference_as_percent_of_the_mean_size": 17.0, "mean_absolute_difference_in_changes_between_members_as_percent_of_their_mean_size": 70.6}, "HISS against HSE06, relaxed": {"on_each_member's_sign": {"agree": 5, "disagree": 0}, "on_each_pair's_order": {"agree": 5, "disagree": 2, "too_close_to_tell": 3}, "mean_difference": -0.292, "mean_absolute_difference_as_percent_of_the_mean_size": 14.7, "mean_absolute_difference_in_changes_between_members_as_percent_of_their_mean_size": 92.2}}}, {"quantity": "the level (+1/0) from the conduction edge, in eV", "methods_and_checks": ["Plane-wave PAW DFT in our DFT code, in periodic amorphous cells of about 72 metal atoms that a learned potential quenched and r²SCAN relaxed. r²SCAN found the structures, and the hybrids are single points there. DD-PBE0 has 1/ε∞ of exact exchange, and HISS is a double range-separated hybrid. Each site is an O that was chosen for having the largest share of its cell's highest filled level in r²SCAN. \"HSE06, relaxed\" is no single point, but has each structure converged again in HSE06. At each charge DFT relaxed starting structures about the site. Where a first round of those gave a form of the wanted sort, with an even number of electrons, a learned potential proposed more. The lowest form of that sort was taken, which needn't be the lowest in the cell. Where hops were searched, it then settled, step by step, into any lower minimum that it reaches with its charge kept, either over less than 0.2 eV or, if that minimum is no hop away, by a way no higher than its lowest hop. The film wasn't annealed about it. No atom comes or goes, and charge 0 is the perfect film. At +2 two O are bonded, as a peroxide. The first starts lay within about 3.5 Å of the chosen O, and were followed wherever they relaxed to. At +1 one hole is trapped, within 4.2 Å of the chosen O, and may lie on other atoms. A single hole counts as trapped if two atoms have at least 0.45 of its spin in r²SCAN, by Hirshfeld's moments. r²SCAN tends to spread a hole, and to distort the film too little about it. It may find none where a hybrid would, and the hybrids' single points may bind one too weakly. That, or a missed form, would make the correlation energy U too low. So a hole was also relaxed in HSE06 directly, with the metals pushed back from one O near the defect, and the spin set there. It began from r²SCAN's lowest minimum, or from the form with no hole, and r²SCAN's starts may include its result. In \"HSE06, relaxed\", levels and comparisons between sites take the lower of the two forms, unless that hole went over 4.2 Å away. Where it's over 0.1 eV the lower, those comparisons leave out the other methods' values that involve this charge, as a film's means always do. They leave out those values in every method where HSE06's hole didn't stay at the defect, and r²SCAN's lies over 0.2 eV above one that spread or went elsewhere. A formation energy has the Fermi level at the same method's conduction edge and has Kumagai and Oba's correction for a charge's images. A level (q/q′) is the Fermi level at which those charges' lowest forms tie. Unless they say otherwise, levels are counted from the same method's conduction edge in the perfect cell, with its atoms at rest, so a positive one is in the band. The valence edge is that cell's highest filled level, and a level under it means that the holes would rather be in the band. Two charges' forms may lie at different places, and what is calculated from both then includes the energy of that move. A site that has no such form, as one that traps nothing, has no value. At 30 sites of ten such defects in three compositions, r²SCAN's search was repeated with up to twice the starts and other random shakes. Of their 55 forms, 51 kept their energy within 0.05 eV. The other four differed by 0.3 to 0.5 eV (20 to 35% of r²SCAN's mean gap), two each way, so a search can miss a lower form. In cells four times as large, relaxed again in r²SCAN at the lower cutoff and with no new search, 55 formation energies moved by 0.13 eV, and 39 levels by 0.12 (root mean squares; both about 9% of that gap). Those of charged added O, of two holes and of two trapped electrons moved by up to 0.5. One lone hole spread further there. At the same structures, 16 r²SCAN levels differed in VASP by 0.04 eV, and 47 formation energies by 0.08 (root mean squares; 3 and 6% of that gap). From each method's conduction edge, 27 two-electron levels of added O, and of N, F or Cl in an O's place, lay on average 0.60 eV higher in r²SCAN than in the RPA with G₀W₀'s edge, and 0.42 higher in HSE06 (20 and 14% of G₀W₀'s gap). DD-PBE0's and HISS's differed from the RPA's by 2 and 4% of it (root mean squares). No energy or level of this defect in an amorphous film was compared with a measurement, so those and their trends with composition are unchecked. We found no sound measured energy of a peroxide of In, Ga or Zn. In crystals, the enthalpies of making Li₂O₂, SrO₂ and BaO₂ from their metals' oxides and O₂ were compared with measured ones, at 298 K and with r²SCAN's harmonic modes. HSE06's were too high by 0.29 eV for each added O (a root mean square; 49% of their size), which misses our bar of 0.2 eV, DD-PBE0's by 49%, HISS's by 41% and r²SCAN's by 27%. HSE06's changes between metals were off by 17% of the measured changes, within our bar of 50%. In crystalline β-Ga₂O₃ a spin resonance is put down to a hole that traps itself on one O, though that is disputed. r²SCAN's search found none there, which is a miss. HSE06's direct relaxation was added after that, and so doesn't count, but traps one, with its level 0.14 eV (3% of the gap) over the valence edge. HSE06's gap of amorphous InGaZnO₄ is 21% under measured ones, and DD-PBE0's and HISS's are 8 to 9% over."], "members": [{"member": "cell 1, site 90", "r²SCAN": -1.8, "HSE06": -2.59, "DD-PBE0": -3.17, "HISS": -3.24, "HSE06, relaxed": -2.43}, {"member": "cell 2, site 85", "HSE06, relaxed": -2.58}, {"member": "cell 3, site 122", "r²SCAN": -1.91, "HSE06": -2.56, "DD-PBE0": -3.11, "HISS": -3.18, "HSE06, relaxed": -2.4}, {"member": "cell 4, site 109", "r²SCAN": -1.88, "HSE06": -2.52, "DD-PBE0": -3.06, "HISS": -3.04, "HSE06, relaxed": -2.39}, {"member": "cell 5, site 111", "HSE06, relaxed": -2.44}, {"member": "cell 6, site 144", "r²SCAN": -1.74, "HSE06": -2.23, "DD-PBE0": -2.74, "HISS": -2.77, "HSE06, relaxed": -2.25}, {"member": "cell 7, site 90", "HSE06, relaxed": -2.5}, {"member": "cell 8, site 130", "r²SCAN": -1.54, "HSE06": -1.86, "DD-PBE0": -2.29, "HISS": -2.18, "HSE06, relaxed": -1.86}], "agreement": {"margin": 0.05, "all methods": {"on_each_member's_sign": {"agree": 5, "disagree": 0}, "on_each_pair's_order": {"agree": 7, "disagree": 2, "too_close_to_tell": 1}}, "r²SCAN against HSE06, relaxed": {"on_each_member's_sign": {"agree": 5, "disagree": 0}, "on_each_pair's_order": {"agree": 7, "disagree": 0, "too_close_to_tell": 3}, "mean_difference": 0.492, "mean_absolute_difference_as_percent_of_the_mean_size": 21.7, "mean_absolute_difference_in_changes_between_members_as_percent_of_their_mean_size": 49.6}, "HSE06 against HSE06, relaxed": {"on_each_member's_sign": {"agree": 5, "disagree": 0}, "on_each_pair's_order": {"agree": 7, "disagree": 0, "too_close_to_tell": 3}, "mean_difference": -0.086, "mean_absolute_difference_as_percent_of_the_mean_size": 4.1, "mean_absolute_difference_in_changes_between_members_as_percent_of_their_mean_size": 40.3}, "DD-PBE0 against HSE06, relaxed": {"on_each_member's_sign": {"agree": 5, "disagree": 0}, "on_each_pair's_order": {"agree": 7, "disagree": 0, "too_close_to_tell": 3}, "mean_difference": -0.608, "mean_absolute_difference_as_percent_of_the_mean_size": 26.8, "mean_absolute_difference_in_changes_between_members_as_percent_of_their_mean_size": 65.1}, "HISS against HSE06, relaxed": {"on_each_member's_sign": {"agree": 5, "disagree": 0}, "on_each_pair's_order": {"agree": 7, "disagree": 0, "too_close_to_tell": 3}, "mean_difference": -0.616, "mean_absolute_difference_as_percent_of_the_mean_size": 27.2, "mean_absolute_difference_in_changes_between_members_as_percent_of_their_mean_size": 96.1}}}, {"quantity": "the level (+2/0) over the valence edge, in eV", "methods_and_checks": ["Plane-wave PAW DFT in our DFT code, in periodic amorphous cells of about 72 metal atoms that a learned potential quenched and r²SCAN relaxed. r²SCAN found the structures, and the hybrids are single points there. DD-PBE0 has 1/ε∞ of exact exchange, and HISS is a double range-separated hybrid. Each site is an O that was chosen for having the largest share of its cell's highest filled level in r²SCAN. \"HSE06, relaxed\" is no single point, but has each structure converged again in HSE06. At each charge DFT relaxed starting structures about the site. Where a first round of those gave a form of the wanted sort, with an even number of electrons, a learned potential proposed more. The lowest form of that sort was taken, which needn't be the lowest in the cell. Where hops were searched, it then settled, step by step, into any lower minimum that it reaches with its charge kept, either over less than 0.2 eV or, if that minimum is no hop away, by a way no higher than its lowest hop. The film wasn't annealed about it. No atom comes or goes, and charge 0 is the perfect film. At +2 two O are bonded, as a peroxide. The first starts lay within about 3.5 Å of the chosen O, and were followed wherever they relaxed to. At +1 one hole is trapped, within 4.2 Å of the chosen O, and may lie on other atoms. A single hole counts as trapped if two atoms have at least 0.45 of its spin in r²SCAN, by Hirshfeld's moments. r²SCAN tends to spread a hole, and to distort the film too little about it. It may find none where a hybrid would, and the hybrids' single points may bind one too weakly. That, or a missed form, would make the correlation energy U too low. So a hole was also relaxed in HSE06 directly, with the metals pushed back from one O near the defect, and the spin set there. It began from r²SCAN's lowest minimum, or from the form with no hole, and r²SCAN's starts may include its result. In \"HSE06, relaxed\", levels and comparisons between sites take the lower of the two forms, unless that hole went over 4.2 Å away. Where it's over 0.1 eV the lower, those comparisons leave out the other methods' values that involve this charge, as a film's means always do. They leave out those values in every method where HSE06's hole didn't stay at the defect, and r²SCAN's lies over 0.2 eV above one that spread or went elsewhere. A formation energy has the Fermi level at the same method's conduction edge and has Kumagai and Oba's correction for a charge's images. A level (q/q′) is the Fermi level at which those charges' lowest forms tie. Unless they say otherwise, levels are counted from the same method's conduction edge in the perfect cell, with its atoms at rest, so a positive one is in the band. The valence edge is that cell's highest filled level, and a level under it means that the holes would rather be in the band. Two charges' forms may lie at different places, and what is calculated from both then includes the energy of that move. A site that has no such form, as one that traps nothing, has no value. At 30 sites of ten such defects in three compositions, r²SCAN's search was repeated with up to twice the starts and other random shakes. Of their 55 forms, 51 kept their energy within 0.05 eV. The other four differed by 0.3 to 0.5 eV (20 to 35% of r²SCAN's mean gap), two each way, so a search can miss a lower form. In cells four times as large, relaxed again in r²SCAN at the lower cutoff and with no new search, 55 formation energies moved by 0.13 eV, and 39 levels by 0.12 (root mean squares; both about 9% of that gap). Those of charged added O, of two holes and of two trapped electrons moved by up to 0.5. One lone hole spread further there. At the same structures, 16 r²SCAN levels differed in VASP by 0.04 eV, and 47 formation energies by 0.08 (root mean squares; 3 and 6% of that gap). From each method's conduction edge, 27 two-electron levels of added O, and of N, F or Cl in an O's place, lay on average 0.60 eV higher in r²SCAN than in the RPA with G₀W₀'s edge, and 0.42 higher in HSE06 (20 and 14% of G₀W₀'s gap). DD-PBE0's and HISS's differed from the RPA's by 2 and 4% of it (root mean squares). No energy or level of this defect in an amorphous film was compared with a measurement, so those and their trends with composition are unchecked. We found no sound measured energy of a peroxide of In, Ga or Zn. In crystals, the enthalpies of making Li₂O₂, SrO₂ and BaO₂ from their metals' oxides and O₂ were compared with measured ones, at 298 K and with r²SCAN's harmonic modes. HSE06's were too high by 0.29 eV for each added O (a root mean square; 49% of their size), which misses our bar of 0.2 eV, DD-PBE0's by 49%, HISS's by 41% and r²SCAN's by 27%. HSE06's changes between metals were off by 17% of the measured changes, within our bar of 50%. In crystalline β-Ga₂O₃ a spin resonance is put down to a hole that traps itself on one O, though that is disputed. r²SCAN's search found none there, which is a miss. HSE06's direct relaxation was added after that, and so doesn't count, but traps one, with its level 0.14 eV (3% of the gap) over the valence edge. HSE06's gap of amorphous InGaZnO₄ is 21% under measured ones, and DD-PBE0's and HISS's are 8 to 9% over."], "members": [{"member": "cell 1, site 90", "r²SCAN": -0.41, "HSE06": 0.46, "DD-PBE0": 1.07, "HISS": 0.82, "HSE06, relaxed": 0.49}, {"member": "cell 2, site 85", "r²SCAN": -0.43, "HSE06": 0.52, "DD-PBE0": 1.17, "HISS": 0.98, "HSE06, relaxed": 0.56}, {"member": "cell 3, site 122", "r²SCAN": -0.18, "HSE06": 0.74, "DD-PBE0": 1.37, "HISS": 1.16, "HSE06, relaxed": 0.78}, {"member": "cell 4, site 109", "r²SCAN": -0.15, "HSE06": 0.83, "DD-PBE0": 1.48, "HISS": 1.31, "HSE06, relaxed": 0.85}, {"member": "cell 5, site 111", "r²SCAN": -0.12, "HSE06": 0.83, "DD-PBE0": 1.46, "HISS": 1.27, "HSE06, relaxed": 0.85}, {"member": "cell 6, site 144", "r²SCAN": -0.1, "HSE06": 0.8, "DD-PBE0": 1.45, "HISS": 1.31, "HSE06, relaxed": 0.89}, {"member": "cell 7, site 90", "r²SCAN": -0.33, "HSE06": 0.59, "DD-PBE0": 1.23, "HISS": 1.02, "HSE06, relaxed": 0.61}, {"member": "cell 8, site 130", "r²SCAN": -0.05, "HSE06": 0.9, "DD-PBE0": 1.56, "HISS": 1.42, "HSE06, relaxed": 0.94}], "agreement": {"margin": 0.05, "all methods": {"on_each_member's_sign": {"agree": 0, "disagree": 7, "too_close_to_tell": 1}, "on_each_pair's_order": {"agree": 21, "disagree": 0, "too_close_to_tell": 7}}, "HSE06 against r²SCAN": {"on_each_member's_sign": {"agree": 0, "disagree": 7, "too_close_to_tell": 1}, "on_each_pair's_order": {"agree": 22, "disagree": 0, "too_close_to_tell": 6}, "mean_difference": 0.93, "mean_absolute_difference_as_percent_of_the_mean_size": 420.3, "mean_absolute_difference_in_changes_between_members_as_percent_of_their_mean_size": 23.4}, "DD-PBE0 against r²SCAN": {"on_each_member's_sign": {"agree": 0, "disagree": 7, "too_close_to_tell": 1}, "on_each_pair's_order": {"agree": 22, "disagree": 0, "too_close_to_tell": 6}, "mean_difference": 1.57, "mean_absolute_difference_as_percent_of_the_mean_size": 709.6, "mean_absolute_difference_in_changes_between_members_as_percent_of_their_mean_size": 31.2}, "HISS against r²SCAN": {"on_each_member's_sign": {"agree": 0, "disagree": 7, "too_close_to_tell": 1}, "on_each_pair's_order": {"agree": 21, "disagree": 0, "too_close_to_tell": 7}, "mean_difference": 1.38, "mean_absolute_difference_as_percent_of_the_mean_size": 624.9, "mean_absolute_difference_in_changes_between_members_as_percent_of_their_mean_size": 50.9}, "HSE06, relaxed against r²SCAN": {"on_each_member's_sign": {"agree": 0, "disagree": 7, "too_close_to_tell": 1}, "on_each_pair's_order": {"agree": 21, "disagree": 0, "too_close_to_tell": 7}, "mean_difference": 0.968, "mean_absolute_difference_as_percent_of_the_mean_size": 437.3, "mean_absolute_difference_in_changes_between_members_as_percent_of_their_mean_size": 21.8}}}, {"quantity": "the level (+2/+1) over the valence edge, in eV", "methods_and_checks": ["Plane-wave PAW DFT in our DFT code, in periodic amorphous cells of about 72 metal atoms that a learned potential quenched and r²SCAN relaxed. r²SCAN found the structures, and the hybrids are single points there. DD-PBE0 has 1/ε∞ of exact exchange, and HISS is a double range-separated hybrid. Each site is an O that was chosen for having the largest share of its cell's highest filled level in r²SCAN. \"HSE06, relaxed\" is no single point, but has each structure converged again in HSE06. At each charge DFT relaxed starting structures about the site. Where a first round of those gave a form of the wanted sort, with an even number of electrons, a learned potential proposed more. The lowest form of that sort was taken, which needn't be the lowest in the cell. Where hops were searched, it then settled, step by step, into any lower minimum that it reaches with its charge kept, either over less than 0.2 eV or, if that minimum is no hop away, by a way no higher than its lowest hop. The film wasn't annealed about it. No atom comes or goes, and charge 0 is the perfect film. At +2 two O are bonded, as a peroxide. The first starts lay within about 3.5 Å of the chosen O, and were followed wherever they relaxed to. At +1 one hole is trapped, within 4.2 Å of the chosen O, and may lie on other atoms. A single hole counts as trapped if two atoms have at least 0.45 of its spin in r²SCAN, by Hirshfeld's moments. r²SCAN tends to spread a hole, and to distort the film too little about it. It may find none where a hybrid would, and the hybrids' single points may bind one too weakly. That, or a missed form, would make the correlation energy U too low. So a hole was also relaxed in HSE06 directly, with the metals pushed back from one O near the defect, and the spin set there. It began from r²SCAN's lowest minimum, or from the form with no hole, and r²SCAN's starts may include its result. In \"HSE06, relaxed\", levels and comparisons between sites take the lower of the two forms, unless that hole went over 4.2 Å away. Where it's over 0.1 eV the lower, those comparisons leave out the other methods' values that involve this charge, as a film's means always do. They leave out those values in every method where HSE06's hole didn't stay at the defect, and r²SCAN's lies over 0.2 eV above one that spread or went elsewhere. A formation energy has the Fermi level at the same method's conduction edge and has Kumagai and Oba's correction for a charge's images. A level (q/q′) is the Fermi level at which those charges' lowest forms tie. Unless they say otherwise, levels are counted from the same method's conduction edge in the perfect cell, with its atoms at rest, so a positive one is in the band. The valence edge is that cell's highest filled level, and a level under it means that the holes would rather be in the band. Two charges' forms may lie at different places, and what is calculated from both then includes the energy of that move. A site that has no such form, as one that traps nothing, has no value. At 30 sites of ten such defects in three compositions, r²SCAN's search was repeated with up to twice the starts and other random shakes. Of their 55 forms, 51 kept their energy within 0.05 eV. The other four differed by 0.3 to 0.5 eV (20 to 35% of r²SCAN's mean gap), two each way, so a search can miss a lower form. In cells four times as large, relaxed again in r²SCAN at the lower cutoff and with no new search, 55 formation energies moved by 0.13 eV, and 39 levels by 0.12 (root mean squares; both about 9% of that gap). Those of charged added O, of two holes and of two trapped electrons moved by up to 0.5. One lone hole spread further there. At the same structures, 16 r²SCAN levels differed in VASP by 0.04 eV, and 47 formation energies by 0.08 (root mean squares; 3 and 6% of that gap). From each method's conduction edge, 27 two-electron levels of added O, and of N, F or Cl in an O's place, lay on average 0.60 eV higher in r²SCAN than in the RPA with G₀W₀'s edge, and 0.42 higher in HSE06 (20 and 14% of G₀W₀'s gap). DD-PBE0's and HISS's differed from the RPA's by 2 and 4% of it (root mean squares). No energy or level of this defect in an amorphous film was compared with a measurement, so those and their trends with composition are unchecked. We found no sound measured energy of a peroxide of In, Ga or Zn. In crystals, the enthalpies of making Li₂O₂, SrO₂ and BaO₂ from their metals' oxides and O₂ were compared with measured ones, at 298 K and with r²SCAN's harmonic modes. HSE06's were too high by 0.29 eV for each added O (a root mean square; 49% of their size), which misses our bar of 0.2 eV, DD-PBE0's by 49%, HISS's by 41% and r²SCAN's by 27%. HSE06's changes between metals were off by 17% of the measured changes, within our bar of 50%. In crystalline β-Ga₂O₃ a spin resonance is put down to a hole that traps itself on one O, though that is disputed. r²SCAN's search found none there, which is a miss. HSE06's direct relaxation was added after that, and so doesn't count, but traps one, with its level 0.14 eV (3% of the gap) over the valence edge. HSE06's gap of amorphous InGaZnO₄ is 21% under measured ones, and DD-PBE0's and HISS's are 8 to 9% over."], "members": [{"member": "cell 1, site 90", "r²SCAN": -0.65, "HSE06": 0.73, "DD-PBE0": 1.41, "HISS": 1.2, "HSE06, relaxed": 0.58}, {"member": "cell 2, site 85", "note": "Its charges' forms lie 4.5 Å apart.", "HSE06, relaxed": 0.87}, {"member": "cell 3, site 122", "r²SCAN": -0.23, "HSE06": 1.09, "DD-PBE0": 1.77, "HISS": 1.62, "HSE06, relaxed": 0.96}, {"member": "cell 4, site 109", "r²SCAN": -0.19, "HSE06": 1.23, "DD-PBE0": 1.94, "HISS": 1.82, "HSE06, relaxed": 1.1}, {"member": "cell 5, site 111", "note": "Its charges' forms lie 2.7 Å apart.", "HSE06, relaxed": 1.29}, {"member": "cell 6, site 144", "note": "Its charges' forms lie 3.0 Å apart.", "r²SCAN": -0.16, "HSE06": 1.0, "DD-PBE0": 1.65, "HISS": 1.56, "HSE06, relaxed": 1.08}, {"member": "cell 7, site 90", "HSE06, relaxed": 0.85}, {"member": "cell 8, site 130", "r²SCAN": -0.14, "HSE06": 0.92, "DD-PBE0": 1.54, "HISS": 1.34, "HSE06, relaxed": 0.96}], "agreement": {"margin": 0.05, "all methods": {"on_each_member's_sign": {"agree": 0, "disagree": 5}, "on_each_pair's_order": {"agree": 4, "disagree": 2, "too_close_to_tell": 4}}, "r²SCAN against HSE06, relaxed": {"on_each_member's_sign": {"agree": 0, "disagree": 5}, "on_each_pair's_order": {"agree": 5, "disagree": 0, "too_close_to_tell": 5}, "mean_difference": -1.21, "mean_absolute_difference_as_percent_of_the_mean_size": 129.3, "mean_absolute_difference_in_changes_between_members_as_percent_of_their_mean_size": 37.1}, "HSE06 against HSE06, relaxed": {"on_each_member's_sign": {"agree": 5, "disagree": 0}, "on_each_pair's_order": {"agree": 7, "disagree": 1, "too_close_to_tell": 2}, "mean_difference": 0.058, "mean_absolute_difference_as_percent_of_the_mean_size": 11.3, "mean_absolute_difference_in_changes_between_members_as_percent_of_their_mean_size": 54.3}, "DD-PBE0 against HSE06, relaxed": {"on_each_member's_sign": {"agree": 5, "disagree": 0}, "on_each_pair's_order": {"agree": 7, "disagree": 1, "too_close_to_tell": 2}, "mean_difference": 0.726, "mean_absolute_difference_as_percent_of_the_mean_size": 77.6, "mean_absolute_difference_in_changes_between_members_as_percent_of_their_mean_size": 68.1}, "HISS against HSE06, relaxed": {"on_each_member's_sign": {"agree": 5, "disagree": 0}, "on_each_pair's_order": {"agree": 7, "disagree": 1, "too_close_to_tell": 2}, "mean_difference": 0.572, "mean_absolute_difference_as_percent_of_the_mean_size": 61.1, "mean_absolute_difference_in_changes_between_members_as_percent_of_their_mean_size": 74.1}}}, {"quantity": "the level (+1/0) over the valence edge, in eV", "methods_and_checks": ["Plane-wave PAW DFT in our DFT code, in periodic amorphous cells of about 72 metal atoms that a learned potential quenched and r²SCAN relaxed. r²SCAN found the structures, and the hybrids are single points there. DD-PBE0 has 1/ε∞ of exact exchange, and HISS is a double range-separated hybrid. Each site is an O that was chosen for having the largest share of its cell's highest filled level in r²SCAN. \"HSE06, relaxed\" is no single point, but has each structure converged again in HSE06. At each charge DFT relaxed starting structures about the site. Where a first round of those gave a form of the wanted sort, with an even number of electrons, a learned potential proposed more. The lowest form of that sort was taken, which needn't be the lowest in the cell. Where hops were searched, it then settled, step by step, into any lower minimum that it reaches with its charge kept, either over less than 0.2 eV or, if that minimum is no hop away, by a way no higher than its lowest hop. The film wasn't annealed about it. No atom comes or goes, and charge 0 is the perfect film. At +2 two O are bonded, as a peroxide. The first starts lay within about 3.5 Å of the chosen O, and were followed wherever they relaxed to. At +1 one hole is trapped, within 4.2 Å of the chosen O, and may lie on other atoms. A single hole counts as trapped if two atoms have at least 0.45 of its spin in r²SCAN, by Hirshfeld's moments. r²SCAN tends to spread a hole, and to distort the film too little about it. It may find none where a hybrid would, and the hybrids' single points may bind one too weakly. That, or a missed form, would make the correlation energy U too low. So a hole was also relaxed in HSE06 directly, with the metals pushed back from one O near the defect, and the spin set there. It began from r²SCAN's lowest minimum, or from the form with no hole, and r²SCAN's starts may include its result. In \"HSE06, relaxed\", levels and comparisons between sites take the lower of the two forms, unless that hole went over 4.2 Å away. Where it's over 0.1 eV the lower, those comparisons leave out the other methods' values that involve this charge, as a film's means always do. They leave out those values in every method where HSE06's hole didn't stay at the defect, and r²SCAN's lies over 0.2 eV above one that spread or went elsewhere. A formation energy has the Fermi level at the same method's conduction edge and has Kumagai and Oba's correction for a charge's images. A level (q/q′) is the Fermi level at which those charges' lowest forms tie. Unless they say otherwise, levels are counted from the same method's conduction edge in the perfect cell, with its atoms at rest, so a positive one is in the band. The valence edge is that cell's highest filled level, and a level under it means that the holes would rather be in the band. Two charges' forms may lie at different places, and what is calculated from both then includes the energy of that move. A site that has no such form, as one that traps nothing, has no value. At 30 sites of ten such defects in three compositions, r²SCAN's search was repeated with up to twice the starts and other random shakes. Of their 55 forms, 51 kept their energy within 0.05 eV. The other four differed by 0.3 to 0.5 eV (20 to 35% of r²SCAN's mean gap), two each way, so a search can miss a lower form. In cells four times as large, relaxed again in r²SCAN at the lower cutoff and with no new search, 55 formation energies moved by 0.13 eV, and 39 levels by 0.12 (root mean squares; both about 9% of that gap). Those of charged added O, of two holes and of two trapped electrons moved by up to 0.5. One lone hole spread further there. At the same structures, 16 r²SCAN levels differed in VASP by 0.04 eV, and 47 formation energies by 0.08 (root mean squares; 3 and 6% of that gap). From each method's conduction edge, 27 two-electron levels of added O, and of N, F or Cl in an O's place, lay on average 0.60 eV higher in r²SCAN than in the RPA with G₀W₀'s edge, and 0.42 higher in HSE06 (20 and 14% of G₀W₀'s gap). DD-PBE0's and HISS's differed from the RPA's by 2 and 4% of it (root mean squares). No energy or level of this defect in an amorphous film was compared with a measurement, so those and their trends with composition are unchecked. We found no sound measured energy of a peroxide of In, Ga or Zn. In crystals, the enthalpies of making Li₂O₂, SrO₂ and BaO₂ from their metals' oxides and O₂ were compared with measured ones, at 298 K and with r²SCAN's harmonic modes. HSE06's were too high by 0.29 eV for each added O (a root mean square; 49% of their size), which misses our bar of 0.2 eV, DD-PBE0's by 49%, HISS's by 41% and r²SCAN's by 27%. HSE06's changes between metals were off by 17% of the measured changes, within our bar of 50%. In crystalline β-Ga₂O₃ a spin resonance is put down to a hole that traps itself on one O, though that is disputed. r²SCAN's search found none there, which is a miss. HSE06's direct relaxation was added after that, and so doesn't count, but traps one, with its level 0.14 eV (3% of the gap) over the valence edge. HSE06's gap of amorphous InGaZnO₄ is 21% under measured ones, and DD-PBE0's and HISS's are 8 to 9% over."], "members": [{"member": "cell 1, site 90", "r²SCAN": -0.18, "HSE06": 0.19, "DD-PBE0": 0.73, "HISS": 0.44, "HSE06, relaxed": 0.41}, {"member": "cell 2, site 85", "HSE06, relaxed": 0.25}, {"member": "cell 3, site 122", "r²SCAN": -0.13, "HSE06": 0.38, "DD-PBE0": 0.97, "HISS": 0.69, "HSE06, relaxed": 0.6}, {"member": "cell 4, site 109", "r²SCAN": -0.11, "HSE06": 0.42, "DD-PBE0": 1.02, "HISS": 0.81, "HSE06, relaxed": 0.6}, {"member": "cell 5, site 111", "HSE06, relaxed": 0.42}, {"member": "cell 6, site 144", "r²SCAN": -0.04, "HSE06": 0.61, "DD-PBE0": 1.24, "HISS": 1.06, "HSE06, relaxed": 0.71}, {"member": "cell 7, site 90", "HSE06, relaxed": 0.38}, {"member": "cell 8, site 130", "r²SCAN": 0.05, "HSE06": 0.87, "DD-PBE0": 1.57, "HISS": 1.5, "HSE06, relaxed": 0.93}], "agreement": {"margin": 0.05, "all methods": {"on_each_member's_sign": {"agree": 0, "disagree": 3, "too_close_to_tell": 2}, "on_each_pair's_order": {"agree": 8, "disagree": 0, "too_close_to_tell": 2}}, "r²SCAN against HSE06, relaxed": {"on_each_member's_sign": {"agree": 0, "disagree": 3, "too_close_to_tell": 2}, "on_each_pair's_order": {"agree": 8, "disagree": 0, "too_close_to_tell": 2}, "mean_difference": -0.732, "mean_absolute_difference_as_percent_of_the_mean_size": 112.6, "mean_absolute_difference_in_changes_between_members_as_percent_of_their_mean_size": 53.9}, "HSE06 against HSE06, relaxed": {"on_each_member's_sign": {"agree": 5, "disagree": 0}, "on_each_pair's_order": {"agree": 9, "disagree": 0, "too_close_to_tell": 1}, "mean_difference": -0.156, "mean_absolute_difference_as_percent_of_the_mean_size": 24.0, "mean_absolute_difference_in_changes_between_members_as_percent_of_their_mean_size": 38.3}, "DD-PBE0 against HSE06, relaxed": {"on_each_member's_sign": {"agree": 5, "disagree": 0}, "on_each_pair's_order": {"agree": 9, "disagree": 0, "too_close_to_tell": 1}, "mean_difference": 0.456, "mean_absolute_difference_as_percent_of_the_mean_size": 70.2, "mean_absolute_difference_in_changes_between_members_as_percent_of_their_mean_size": 69.6}, "HISS against HSE06, relaxed": {"on_each_member's_sign": {"agree": 5, "disagree": 0}, "on_each_pair's_order": {"agree": 9, "disagree": 0, "too_close_to_tell": 1}, "mean_difference": 0.25, "mean_absolute_difference_as_percent_of_the_mean_size": 38.5, "mean_absolute_difference_in_changes_between_members_as_percent_of_their_mean_size": 116.5}}}, {"quantity": "the correlation energy U, which is the second electron's level less the first's, in eV", "methods_and_checks": ["Plane-wave PAW DFT in our DFT code, in periodic amorphous cells of about 72 metal atoms that a learned potential quenched and r²SCAN relaxed. r²SCAN found the structures, and the hybrids are single points there. DD-PBE0 has 1/ε∞ of exact exchange, and HISS is a double range-separated hybrid. Each site is an O that was chosen for having the largest share of its cell's highest filled level in r²SCAN. \"HSE06, relaxed\" is no single point, but has each structure converged again in HSE06. At each charge DFT relaxed starting structures about the site. Where a first round of those gave a form of the wanted sort, with an even number of electrons, a learned potential proposed more. The lowest form of that sort was taken, which needn't be the lowest in the cell. Where hops were searched, it then settled, step by step, into any lower minimum that it reaches with its charge kept, either over less than 0.2 eV or, if that minimum is no hop away, by a way no higher than its lowest hop. The film wasn't annealed about it. No atom comes or goes, and charge 0 is the perfect film. At +2 two O are bonded, as a peroxide. The first starts lay within about 3.5 Å of the chosen O, and were followed wherever they relaxed to. At +1 one hole is trapped, within 4.2 Å of the chosen O, and may lie on other atoms. A single hole counts as trapped if two atoms have at least 0.45 of its spin in r²SCAN, by Hirshfeld's moments. r²SCAN tends to spread a hole, and to distort the film too little about it. It may find none where a hybrid would, and the hybrids' single points may bind one too weakly. That, or a missed form, would make the correlation energy U too low. So a hole was also relaxed in HSE06 directly, with the metals pushed back from one O near the defect, and the spin set there. It began from r²SCAN's lowest minimum, or from the form with no hole, and r²SCAN's starts may include its result. In \"HSE06, relaxed\", levels and comparisons between sites take the lower of the two forms, unless that hole went over 4.2 Å away. Where it's over 0.1 eV the lower, those comparisons leave out the other methods' values that involve this charge, as a film's means always do. They leave out those values in every method where HSE06's hole didn't stay at the defect, and r²SCAN's lies over 0.2 eV above one that spread or went elsewhere. A formation energy has the Fermi level at the same method's conduction edge and has Kumagai and Oba's correction for a charge's images. A level (q/q′) is the Fermi level at which those charges' lowest forms tie. Unless they say otherwise, levels are counted from the same method's conduction edge in the perfect cell, with its atoms at rest, so a positive one is in the band. The valence edge is that cell's highest filled level, and a level under it means that the holes would rather be in the band. Two charges' forms may lie at different places, and what is calculated from both then includes the energy of that move. A site that has no such form, as one that traps nothing, has no value. At 30 sites of ten such defects in three compositions, r²SCAN's search was repeated with up to twice the starts and other random shakes. Of their 55 forms, 51 kept their energy within 0.05 eV. The other four differed by 0.3 to 0.5 eV (20 to 35% of r²SCAN's mean gap), two each way, so a search can miss a lower form. In cells four times as large, relaxed again in r²SCAN at the lower cutoff and with no new search, 55 formation energies moved by 0.13 eV, and 39 levels by 0.12 (root mean squares; both about 9% of that gap). Those of charged added O, of two holes and of two trapped electrons moved by up to 0.5. One lone hole spread further there. At the same structures, 16 r²SCAN levels differed in VASP by 0.04 eV, and 47 formation energies by 0.08 (root mean squares; 3 and 6% of that gap). From each method's conduction edge, 27 two-electron levels of added O, and of N, F or Cl in an O's place, lay on average 0.60 eV higher in r²SCAN than in the RPA with G₀W₀'s edge, and 0.42 higher in HSE06 (20 and 14% of G₀W₀'s gap). DD-PBE0's and HISS's differed from the RPA's by 2 and 4% of it (root mean squares). No energy or level of this defect in an amorphous film was compared with a measurement, so those and their trends with composition are unchecked. We found no sound measured energy of a peroxide of In, Ga or Zn. In crystals, the enthalpies of making Li₂O₂, SrO₂ and BaO₂ from their metals' oxides and O₂ were compared with measured ones, at 298 K and with r²SCAN's harmonic modes. HSE06's were too high by 0.29 eV for each added O (a root mean square; 49% of their size), which misses our bar of 0.2 eV, DD-PBE0's by 49%, HISS's by 41% and r²SCAN's by 27%. HSE06's changes between metals were off by 17% of the measured changes, within our bar of 50%. In crystalline β-Ga₂O₃ a spin resonance is put down to a hole that traps itself on one O, though that is disputed. r²SCAN's search found none there, which is a miss. HSE06's direct relaxation was added after that, and so doesn't count, but traps one, with its level 0.14 eV (3% of the gap) over the valence edge. HSE06's gap of amorphous InGaZnO₄ is 21% under measured ones, and DD-PBE0's and HISS's are 8 to 9% over."], "members": [{"member": "cell 1, site 90", "r²SCAN": 0.47, "HSE06": -0.55, "DD-PBE0": -0.67, "HISS": -0.76, "HSE06, relaxed": -0.17}, {"member": "cell 2, site 85", "note": "Its charges' forms lie 4.5 Å apart.", "HSE06, relaxed": -0.62}, {"member": "cell 3, site 122", "r²SCAN": 0.1, "HSE06": -0.71, "DD-PBE0": -0.81, "HISS": -0.93, "HSE06, relaxed": -0.36}, {"member": "cell 4, site 109", "r²SCAN": 0.08, "HSE06": -0.81, "DD-PBE0": -0.92, "HISS": -1.02, "HSE06, relaxed": -0.5}, {"member": "cell 5, site 111", "note": "Its charges' forms lie 2.7 Å apart.", "HSE06, relaxed": -0.87}, {"member": "cell 6, site 144", "note": "Its charges' forms lie 3.0 Å apart.", "r²SCAN": 0.13, "HSE06": -0.4, "DD-PBE0": -0.42, "HISS": -0.5, "HSE06, relaxed": -0.38}, {"member": "cell 7, site 90", "HSE06, relaxed": -0.47}, {"member": "cell 8, site 130", "r²SCAN": 0.2, "HSE06": -0.05, "DD-PBE0": 0.03, "HISS": 0.17, "HSE06, relaxed": -0.03}], "agreement": {"margin": 0.05, "all methods": {"on_each_member's_sign": {"agree": 0, "disagree": 4, "too_close_to_tell": 1}, "on_each_pair's_order": {"agree": 5, "disagree": 2, "too_close_to_tell": 3}}, "r²SCAN against HSE06, relaxed": {"on_each_member's_sign": {"agree": 0, "disagree": 4, "too_close_to_tell": 1}, "on_each_pair's_order": {"agree": 6, "disagree": 1, "too_close_to_tell": 3}, "mean_difference": 0.484, "mean_absolute_difference_as_percent_of_the_mean_size": 168.1, "mean_absolute_difference_in_changes_between_members_as_percent_of_their_mean_size": 81.7}, "HSE06 against HSE06, relaxed": {"on_each_member's_sign": {"agree": 4, "disagree": 0, "too_close_to_tell": 1}, "on_each_pair's_order": {"agree": 8, "disagree": 1, "too_close_to_tell": 1}, "mean_difference": -0.216, "mean_absolute_difference_as_percent_of_the_mean_size": 75.0, "mean_absolute_difference_in_changes_between_members_as_percent_of_their_mean_size": 91.3}, "DD-PBE0 against HSE06, relaxed": {"on_each_member's_sign": {"agree": 4, "disagree": 0, "too_close_to_tell": 1}, "on_each_pair's_order": {"agree": 8, "disagree": 1, "too_close_to_tell": 1}, "mean_difference": -0.27, "mean_absolute_difference_as_percent_of_the_mean_size": 102.1, "mean_absolute_difference_in_changes_between_members_as_percent_of_their_mean_size": 133.0}, "HISS against HSE06, relaxed": {"on_each_member's_sign": {"agree": 4, "disagree": 0, "too_close_to_tell": 1}, "on_each_pair's_order": {"agree": 8, "disagree": 1, "too_close_to_tell": 1}, "mean_difference": -0.32, "mean_absolute_difference_as_percent_of_the_mean_size": 138.9, "mean_absolute_difference_in_changes_between_members_as_percent_of_their_mean_size": 176.5}}}, {"quantity": "the formation energy at charge +2, in eV", "methods_and_checks": ["Plane-wave PAW DFT in our DFT code, in periodic amorphous cells of about 72 metal atoms that a learned potential quenched and r²SCAN relaxed. r²SCAN found the structures, and the hybrids are single points there. DD-PBE0 has 1/ε∞ of exact exchange, and HISS is a double range-separated hybrid. Each site is an O that was chosen for having the largest share of its cell's highest filled level in r²SCAN. \"HSE06, relaxed\" is no single point, but has each structure converged again in HSE06. At each charge DFT relaxed starting structures about the site. Where a first round of those gave a form of the wanted sort, with an even number of electrons, a learned potential proposed more. The lowest form of that sort was taken, which needn't be the lowest in the cell. Where hops were searched, it then settled, step by step, into any lower minimum that it reaches with its charge kept, either over less than 0.2 eV or, if that minimum is no hop away, by a way no higher than its lowest hop. The film wasn't annealed about it. No atom comes or goes, and charge 0 is the perfect film. At +2 two O are bonded, as a peroxide. The first starts lay within about 3.5 Å of the chosen O, and were followed wherever they relaxed to. At +1 one hole is trapped, within 4.2 Å of the chosen O, and may lie on other atoms. A single hole counts as trapped if two atoms have at least 0.45 of its spin in r²SCAN, by Hirshfeld's moments. r²SCAN tends to spread a hole, and to distort the film too little about it. It may find none where a hybrid would, and the hybrids' single points may bind one too weakly. That, or a missed form, would make the correlation energy U too low. So a hole was also relaxed in HSE06 directly, with the metals pushed back from one O near the defect, and the spin set there. It began from r²SCAN's lowest minimum, or from the form with no hole, and r²SCAN's starts may include its result. In \"HSE06, relaxed\", levels and comparisons between sites take the lower of the two forms, unless that hole went over 4.2 Å away. Where it's over 0.1 eV the lower, those comparisons leave out the other methods' values that involve this charge, as a film's means always do. They leave out those values in every method where HSE06's hole didn't stay at the defect, and r²SCAN's lies over 0.2 eV above one that spread or went elsewhere. A formation energy has the Fermi level at the same method's conduction edge and has Kumagai and Oba's correction for a charge's images. A level (q/q′) is the Fermi level at which those charges' lowest forms tie. Unless they say otherwise, levels are counted from the same method's conduction edge in the perfect cell, with its atoms at rest, so a positive one is in the band. The valence edge is that cell's highest filled level, and a level under it means that the holes would rather be in the band. Two charges' forms may lie at different places, and what is calculated from both then includes the energy of that move. A site that has no such form, as one that traps nothing, has no value. At 30 sites of ten such defects in three compositions, r²SCAN's search was repeated with up to twice the starts and other random shakes. Of their 55 forms, 51 kept their energy within 0.05 eV. The other four differed by 0.3 to 0.5 eV (20 to 35% of r²SCAN's mean gap), two each way, so a search can miss a lower form. In cells four times as large, relaxed again in r²SCAN at the lower cutoff and with no new search, 55 formation energies moved by 0.13 eV, and 39 levels by 0.12 (root mean squares; both about 9% of that gap). Those of charged added O, of two holes and of two trapped electrons moved by up to 0.5. One lone hole spread further there. At the same structures, 16 r²SCAN levels differed in VASP by 0.04 eV, and 47 formation energies by 0.08 (root mean squares; 3 and 6% of that gap). From each method's conduction edge, 27 two-electron levels of added O, and of N, F or Cl in an O's place, lay on average 0.60 eV higher in r²SCAN than in the RPA with G₀W₀'s edge, and 0.42 higher in HSE06 (20 and 14% of G₀W₀'s gap). DD-PBE0's and HISS's differed from the RPA's by 2 and 4% of it (root mean squares). No energy or level of this defect in an amorphous film was compared with a measurement, so those and their trends with composition are unchecked. We found no sound measured energy of a peroxide of In, Ga or Zn. In crystals, the enthalpies of making Li₂O₂, SrO₂ and BaO₂ from their metals' oxides and O₂ were compared with measured ones, at 298 K and with r²SCAN's harmonic modes. HSE06's were too high by 0.29 eV for each added O (a root mean square; 49% of their size), which misses our bar of 0.2 eV, DD-PBE0's by 49%, HISS's by 41% and r²SCAN's by 27%. HSE06's changes between metals were off by 17% of the measured changes, within our bar of 50%. In crystalline β-Ga₂O₃ a spin resonance is put down to a hole that traps itself on one O, though that is disputed. r²SCAN's search found none there, which is a miss. HSE06's direct relaxation was added after that, and so doesn't count, but traps one, with its level 0.14 eV (3% of the gap) over the valence edge. HSE06's gap of amorphous InGaZnO₄ is 21% under measured ones, and DD-PBE0's and HISS's are 8 to 9% over."], "members": [{"member": "cell 1, site 90", "r²SCAN": 4.06, "HSE06": 4.63, "DD-PBE0": 5.66, "HISS": 5.72, "HSE06, relaxed": 4.69}, {"member": "cell 2, site 85", "r²SCAN": 4.1, "HSE06": 4.52, "DD-PBE0": 5.5, "HISS": 5.43, "HSE06, relaxed": 4.54}, {"member": "cell 3, site 122", "r²SCAN": 3.92, "HSE06": 4.4, "DD-PBE0": 5.41, "HISS": 5.43, "HSE06, relaxed": 4.44}, {"member": "cell 4, site 109", "r²SCAN": 3.85, "HSE06": 4.24, "DD-PBE0": 5.2, "HISS": 5.05, "HSE06, relaxed": 4.27}, {"member": "cell 5, site 111", "r²SCAN": 3.49, "HSE06": 3.98, "DD-PBE0": 5.0, "HISS": 5.0, "HSE06, relaxed": 4.0}, {"member": "cell 6, site 144", "r²SCAN": 3.61, "HSE06": 4.07, "DD-PBE0": 5.07, "HISS": 5.04, "HSE06, relaxed": 4.13}, {"member": "cell 7, site 90", "r²SCAN": 3.95, "HSE06": 4.49, "DD-PBE0": 5.5, "HISS": 5.48, "HSE06, relaxed": 4.53}, {"member": "cell 8, site 130", "r²SCAN": 3.27, "HSE06": 3.66, "DD-PBE0": 4.61, "HISS": 4.52, "HSE06, relaxed": 3.69}], "agreement": {"margin": 0.05, "all methods": {"on_each_member's_sign": {"agree": 8, "disagree": 0}, "on_each_pair's_order": {"agree": 21, "disagree": 0, "too_close_to_tell": 7}}, "HSE06 against r²SCAN": {"on_each_member's_sign": {"agree": 8, "disagree": 0}, "on_each_pair's_order": {"agree": 25, "disagree": 0, "too_close_to_tell": 3}, "mean_difference": 0.468, "mean_absolute_difference_as_percent_of_the_mean_size": 12.4, "mean_absolute_difference_in_changes_between_members_as_percent_of_their_mean_size": 23.0}, "DD-PBE0 against r²SCAN": {"on_each_member's_sign": {"agree": 8, "disagree": 0}, "on_each_pair's_order": {"agree": 25, "disagree": 0, "too_close_to_tell": 3}, "mean_difference": 1.46, "mean_absolute_difference_as_percent_of_the_mean_size": 38.7, "mean_absolute_difference_in_changes_between_members_as_percent_of_their_mean_size": 32.6}, "HISS against r²SCAN": {"on_each_member's_sign": {"agree": 8, "disagree": 0}, "on_each_pair's_order": {"agree": 21, "disagree": 0, "too_close_to_tell": 7}, "mean_difference": 1.43, "mean_absolute_difference_as_percent_of_the_mean_size": 37.8, "mean_absolute_difference_in_changes_between_members_as_percent_of_their_mean_size": 53.7}, "HSE06, relaxed against r²SCAN": {"on_each_member's_sign": {"agree": 8, "disagree": 0}, "on_each_pair's_order": {"agree": 25, "disagree": 0, "too_close_to_tell": 3}, "mean_difference": 0.505, "mean_absolute_difference_as_percent_of_the_mean_size": 13.4, "mean_absolute_difference_in_changes_between_members_as_percent_of_their_mean_size": 25.8}}}, {"quantity": "the formation energy at charge +1, in eV", "methods_and_checks": ["Plane-wave PAW DFT in our DFT code, in periodic amorphous cells of about 72 metal atoms that a learned potential quenched and r²SCAN relaxed. r²SCAN found the structures, and the hybrids are single points there. DD-PBE0 has 1/ε∞ of exact exchange, and HISS is a double range-separated hybrid. Each site is an O that was chosen for having the largest share of its cell's highest filled level in r²SCAN. \"HSE06, relaxed\" is no single point, but has each structure converged again in HSE06. At each charge DFT relaxed starting structures about the site. Where a first round of those gave a form of the wanted sort, with an even number of electrons, a learned potential proposed more. The lowest form of that sort was taken, which needn't be the lowest in the cell. Where hops were searched, it then settled, step by step, into any lower minimum that it reaches with its charge kept, either over less than 0.2 eV or, if that minimum is no hop away, by a way no higher than its lowest hop. The film wasn't annealed about it. No atom comes or goes, and charge 0 is the perfect film. At +2 two O are bonded, as a peroxide. The first starts lay within about 3.5 Å of the chosen O, and were followed wherever they relaxed to. At +1 one hole is trapped, within 4.2 Å of the chosen O, and may lie on other atoms. A single hole counts as trapped if two atoms have at least 0.45 of its spin in r²SCAN, by Hirshfeld's moments. r²SCAN tends to spread a hole, and to distort the film too little about it. It may find none where a hybrid would, and the hybrids' single points may bind one too weakly. That, or a missed form, would make the correlation energy U too low. So a hole was also relaxed in HSE06 directly, with the metals pushed back from one O near the defect, and the spin set there. It began from r²SCAN's lowest minimum, or from the form with no hole, and r²SCAN's starts may include its result. In \"HSE06, relaxed\", levels and comparisons between sites take the lower of the two forms, unless that hole went over 4.2 Å away. Where it's over 0.1 eV the lower, those comparisons leave out the other methods' values that involve this charge, as a film's means always do. They leave out those values in every method where HSE06's hole didn't stay at the defect, and r²SCAN's lies over 0.2 eV above one that spread or went elsewhere. A formation energy has the Fermi level at the same method's conduction edge and has Kumagai and Oba's correction for a charge's images. A level (q/q′) is the Fermi level at which those charges' lowest forms tie. Unless they say otherwise, levels are counted from the same method's conduction edge in the perfect cell, with its atoms at rest, so a positive one is in the band. The valence edge is that cell's highest filled level, and a level under it means that the holes would rather be in the band. Two charges' forms may lie at different places, and what is calculated from both then includes the energy of that move. A site that has no such form, as one that traps nothing, has no value. At 30 sites of ten such defects in three compositions, r²SCAN's search was repeated with up to twice the starts and other random shakes. Of their 55 forms, 51 kept their energy within 0.05 eV. The other four differed by 0.3 to 0.5 eV (20 to 35% of r²SCAN's mean gap), two each way, so a search can miss a lower form. In cells four times as large, relaxed again in r²SCAN at the lower cutoff and with no new search, 55 formation energies moved by 0.13 eV, and 39 levels by 0.12 (root mean squares; both about 9% of that gap). Those of charged added O, of two holes and of two trapped electrons moved by up to 0.5. One lone hole spread further there. At the same structures, 16 r²SCAN levels differed in VASP by 0.04 eV, and 47 formation energies by 0.08 (root mean squares; 3 and 6% of that gap). From each method's conduction edge, 27 two-electron levels of added O, and of N, F or Cl in an O's place, lay on average 0.60 eV higher in r²SCAN than in the RPA with G₀W₀'s edge, and 0.42 higher in HSE06 (20 and 14% of G₀W₀'s gap). DD-PBE0's and HISS's differed from the RPA's by 2 and 4% of it (root mean squares). No energy or level of this defect in an amorphous film was compared with a measurement, so those and their trends with composition are unchecked. We found no sound measured energy of a peroxide of In, Ga or Zn. In crystals, the enthalpies of making Li₂O₂, SrO₂ and BaO₂ from their metals' oxides and O₂ were compared with measured ones, at 298 K and with r²SCAN's harmonic modes. HSE06's were too high by 0.29 eV for each added O (a root mean square; 49% of their size), which misses our bar of 0.2 eV, DD-PBE0's by 49%, HISS's by 41% and r²SCAN's by 27%. HSE06's changes between metals were off by 17% of the measured changes, within our bar of 50%. In crystalline β-Ga₂O₃ a spin resonance is put down to a hole that traps itself on one O, though that is disputed. r²SCAN's search found none there, which is a miss. HSE06's direct relaxation was added after that, and so doesn't count, but traps one, with its level 0.14 eV (3% of the gap) over the valence edge. HSE06's gap of amorphous InGaZnO₄ is 21% under measured ones, and DD-PBE0's and HISS's are 8 to 9% over."], "members": [{"member": "cell 1, site 90", "r²SCAN": 1.8, "HSE06": 2.59, "DD-PBE0": 3.17, "HISS": 3.24, "HSE06, relaxed": 2.43}, {"member": "cell 2, site 85", "HSE06, relaxed": 2.58}, {"member": "cell 3, site 122", "r²SCAN": 1.91, "HSE06": 2.56, "DD-PBE0": 3.11, "HISS": 3.18, "HSE06, relaxed": 2.4}, {"member": "cell 4, site 109", "r²SCAN": 1.88, "HSE06": 2.52, "DD-PBE0": 3.06, "HISS": 3.04, "HSE06, relaxed": 2.39}, {"member": "cell 5, site 111", "HSE06, relaxed": 2.44}, {"member": "cell 6, site 144", "r²SCAN": 1.74, "HSE06": 2.23, "DD-PBE0": 2.74, "HISS": 2.77, "HSE06, relaxed": 2.25}, {"member": "cell 7, site 90", "HSE06, relaxed": 2.5}, {"member": "cell 8, site 130", "r²SCAN": 1.54, "HSE06": 1.86, "DD-PBE0": 2.29, "HISS": 2.18, "HSE06, relaxed": 1.86}], "agreement": {"margin": 0.05, "all methods": {"on_each_member's_sign": {"agree": 5, "disagree": 0}, "on_each_pair's_order": {"agree": 7, "disagree": 2, "too_close_to_tell": 1}}, "r²SCAN against HSE06, relaxed": {"on_each_member's_sign": {"agree": 5, "disagree": 0}, "on_each_pair's_order": {"agree": 7, "disagree": 0, "too_close_to_tell": 3}, "mean_difference": -0.492, "mean_absolute_difference_as_percent_of_the_mean_size": 21.7, "mean_absolute_difference_in_changes_between_members_as_percent_of_their_mean_size": 49.6}, "HSE06 against HSE06, relaxed": {"on_each_member's_sign": {"agree": 5, "disagree": 0}, "on_each_pair's_order": {"agree": 7, "disagree": 0, "too_close_to_tell": 3}, "mean_difference": 0.086, "mean_absolute_difference_as_percent_of_the_mean_size": 4.1, "mean_absolute_difference_in_changes_between_members_as_percent_of_their_mean_size": 40.3}, "DD-PBE0 against HSE06, relaxed": {"on_each_member's_sign": {"agree": 5, "disagree": 0}, "on_each_pair's_order": {"agree": 7, "disagree": 0, "too_close_to_tell": 3}, "mean_difference": 0.608, "mean_absolute_difference_as_percent_of_the_mean_size": 26.8, "mean_absolute_difference_in_changes_between_members_as_percent_of_their_mean_size": 65.1}, "HISS against HSE06, relaxed": {"on_each_member's_sign": {"agree": 5, "disagree": 0}, "on_each_pair's_order": {"agree": 7, "disagree": 0, "too_close_to_tell": 3}, "mean_difference": 0.616, "mean_absolute_difference_as_percent_of_the_mean_size": 27.2, "mean_absolute_difference_in_changes_between_members_as_percent_of_their_mean_size": 96.1}}}]}